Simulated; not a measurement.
{"material": "amorphous C₄₄H₃₄Si₂₂ at 2.087 g/cm³", "family": "covalent amorphous films", "design": {"base": "C", "second": "H", "second_percent": 34, "third": "Si", "third_percent": 22, "fourth": null, "fourth_percent": 0, "packing": 88}, "nominal_atomic_percent": {"C": 44.0, "H": 34.0, "Si": 22.0}, "method": "One cell of this glass, which learned potentials quenched from the melt and DFT then relaxed. One cell's values scatter about the glass's. Springs hindered gas molecules from forming while it was hot, and where there is Si they also hinder any O from bonding to C or H. The density is an input. So fast a quench leaves far more dangling bonds than a real film has, and the composition may really crystallise or unmix. VASP then calculated the cells in r²SCAN+rVV10 at one k-point, without spin. A cell counts as relaxed if no force is over 0.15 eV/Å. A learned potential proposes how the ions follow a strain or a field, and directions in which it slides are pinned. That can leave one cell's modulus a fifth too high. The moduli are Voigt's averages, an upper bound. Neighbours are counted within 0.4 Å of the sum of their covalent radii but not across four-membered rings, and their means are over the atoms other than hydrogen. The mean bond length averages each kind of bond's median, and leaves out bonds to hydrogen. The formation energy is from the elements' crystals and molecules, whose runs had their own cutoff and k-meshes, with no correction. The electrons' responses are plain r²SCAN's. The spectrum is of independent electrons on a finer mesh, with the empty bands raised by HSE06's shift. The index is at 633 nm, from ε∞ in a finite field, with that spectrum's dispersion. A defect's absorption can pull a cell's index below √ε∞.", "check_against_measurements": {"summary": "Against measurements on deposited films, at their measured densities, this method's mean error, and its root-mean-square error in a change, were: Young's modulus 15% high and 31% (9 cases, and 4 with no value); index 31% high and 76% (10 cases, and 7 with no value); dielectric constant κ 4% low and 23% (13 cases, and 1 with no value). Over amorphous materials of all sorts, they were 1% high and 2% for 50 bond lengths, and 1% high and 13% for 53 coordination numbers. The index did no better than predicting no change. No formation energy or thermal conductivity was compared.", "properties": {"Young's modulus": {"bar": "missed, with an error in a change of 31%, against a bar of 22% and 143% for predicting no change", "least_change_taken_as_resolved": "37%"}, "dielectric constant κ": {"bar": "missed, with an error in a change of 23%, against a bar of 15% and 40% for predicting no change", "least_change_taken_as_resolved": "27%"}, "mean bond length": {"bar": "missed, with an error in a change of 2.7% among films, against a bar of 2% and 22% for predicting no change", "least_change_taken_as_resolved": "4%"}, "mean coordination number": {"bar": "missed, with an error in a change of 13% (15% among films), against a bar of 10% and 69% for predicting no change", "least_change_taken_as_resolved": "17%"}}, "failed": {"refractive index": "an error in a change of 76%, against a bar of 3.5% and 18% for predicting no change"}}, "atoms_in_the_cell": {"C": 57, "H": 44, "Si": 28}, "density_g_per_cm3": 2.087, "youngs_modulus_gpa": 152.766, "mean_coordination": 3.976, "mean_bond_length_angstrom": 1.821, "formation_energy_ev_per_atom": 0.082, "pressure_gpa": -0.652, "bulk_modulus_gpa": 83.624, "shear_modulus_gpa": 63.891, "electronic_dielectric_constant": 4.604, "hse06_gap_between_levels_at_gamma_ev": 1.892, "failures": [], "structure_from_the_learned_potential": {"cubic_cell_side_angstrom": 10.643, "positions_angstrom": {"C": [[3.091, 5.449, 0.61], [2.723, 7.734, 7.221], [7.847, 7.894, 3.907], [8.331, 0.109, 9.526], [0.384, 2.301, 6.313], [0.214, 7.573, 9.356], [1.833, 9.396, 4.757], [1.141, 0.177, 4.679], [3.105, 4.839, 2.041], [0.179, 4.661, 8.62], [8.338, 6.421, 3.702], [8.698, 1.564, 9.505], [8.018, 3.739, 5.904], [10.275, 9.248, 3.01], [8.17, 7.003, 0.586], [8.294, 1.443, 2.817], [8.922, 2.246, 8.274], [8.897, 10.347, 5.637], [1.245, 1.939, 9.357], [9.58, 1.763, 3.12], [1.695, 5.988, 0.284], [1.122, 6.632, 2.797], [9.486, 10.003, 10.191], [0.825, 3.685, 1.434], [3.506, 1.49, 6.099], [0.74, 6.397, 1.361], [7.244, 4.57, 9.552], [1.149, 0.805, 1.548], [9.52, 7.444, 8.437], [5.356, 2.596, 8.559], [2.076, 9.7, 9.723], [2.426, 5.805, 3.12], [5.638, 7.188, 9.163], [2.991, 4.918, 5.82], [7.044, 10.494, 10.31], [8.99, 2.231, 0.077], [0.614, 10.012, 7.455], [8.527, 4.2, 1.839], [7.437, 6.454, 6.417], [6.002, 5.883, 1.477], [3.514, 0.909, 7.545], [0.008, 4.512, 4.345], [4.574, 8.154, 9.683], [9.817, 4.88, 7.433], [4.087, 1.8, 8.684], [1.506, 5.457, 8.596], [10.196, 4.971, 10.085], [3.627, 4.521, 10.108], [10.337, 7.508, 5.56], [0.585, 5.006, 0.615], [2.784, 8.961, 2.006], [2.426, 2.993, 3.651], [2.938, 4.751, 8.753], [5.845, 4.374, 4.06], [5.749, 2.981, 1.181], [1.502, 6.686, 9.533], [2.285, 3.506, 2.095]], "H": [[4.166, 2.358, 6.069], [7.938, 0.418, 2.935], [4.836, 9.176, 9.393], [3.602, 9.301, 2.646], [4.13, 0.001, 7.505], [3.374, 3.989, 6.229], [5.077, 4.264, 4.823], [3.821, 5.422, 5.325], [5.308, 3.284, 7.704], [3.514, 2.903, 3.742], [9.033, 8.424, 8.427], [6.81, 9.432, 10.284], [8.183, 10.406, 8.5], [0.041, 7.147, 1.015], [3.659, 0.505, 0.733], [4.017, 0.764, 5.456], [7.524, 2.824, 5.576], [3.785, 6.295, 0.658], [6.927, 7.967, 4.481], [4.223, 1.108, 9.528], [3.591, 8.139, 6.689], [7.601, 8.353, 2.945], [8.365, 10.003, 6.527], [6.195, 0.4, 9.907], [8.239, 0.375, 5.09], [9.707, 8.952, 2.128], [2.921, 9.496, 4.797], [7.168, 0.131, 0.713], [6.247, 1.98, 8.416], [5.212, 6.434, 8.495], [3.141, 8.06, 1.509], [4.584, 8.19, 0.131], [2.847, 2.799, 1.482], [9.789, 10.571, 0.425], [3.184, 6.478, 3.53], [1.876, 1.446, 2.063], [7.962, 8.029, 0.874], [6.365, 7.723, 8.547], [6.272, 3.363, 4.035], [9.087, 9.086, 10.615], [6.935, 6.045, 7.296], [8.704, 1.613, 7.409], [7.024, 7.45, 6.278], [5.129, 2.081, 1.286]], "Si": [[1.368, 8.486, 3.124], [1.212, 8.535, 6.315], [1.895, 4.585, 4.391], [1.904, 1.806, 5.112], [7.746, 5.866, 2.042], [7.561, 2.638, 1.621], [2.794, 8.067, 9.097], [2.808, 2.999, 9.282], [0.196, 2.798, 8.133], [2.67, 5.881, 7.29], [10.068, 3.587, 2.748], [8.166, 4.002, 7.842], [9.306, 8.828, 4.594], [1.93, 0.355, 8.416], [0.175, 0.365, 3.089], [2.426, 10.301, 0.783], [6.611, 6.23, 10.452], [9.438, 6.662, 10.051], [5.546, 3.741, 10.068], [9.913, 3.769, 5.854], [0.377, 2.095, 0.436], [10.557, 0.442, 6.117], [0.304, 9.359, 9.224], [10.264, 6.291, 4.043], [7.352, 5.269, 4.946], [8.722, 4.048, 10.624], [9.317, 6.597, 6.872], [5.113, 4.575, 2.278]]}}, "structure_relaxed_by_dft": {"cubic_cell_side_angstrom": 10.643, "positions_angstrom": {"C": [[3.101, 5.44, 0.604], [2.719, 7.749, 7.224], [7.837, 7.891, 3.913], [8.288, 0.135, 9.527], [0.383, 2.303, 6.311], [0.23, 7.585, 9.373], [1.853, 9.386, 4.765], [1.139, 0.158, 4.683], [3.103, 4.823, 2.03], [0.186, 4.686, 8.625], [8.347, 6.418, 3.709], [8.705, 1.573, 9.494], [8.007, 3.747, 5.93], [10.275, 9.228, 3.018], [8.167, 7.017, 0.602], [8.312, 1.43, 2.837], [8.942, 2.235, 8.273], [8.883, 10.34, 5.651], [1.266, 1.938, 9.352], [9.59, 1.771, 3.154], [1.705, 5.984, 0.279], [1.138, 6.627, 2.805], [9.452, 10.011, 10.178], [0.829, 3.683, 1.423], [3.526, 1.497, 6.086], [0.762, 6.399, 1.363], [7.241, 4.574, 9.555], [1.113, 0.793, 1.541], [9.491, 7.45, 8.448], [5.385, 2.567, 8.556], [2.065, 9.71, 9.722], [2.445, 5.795, 3.118], [5.638, 7.194, 9.158], [2.971, 4.897, 5.831], [7.023, 10.531, 10.351], [8.988, 2.228, 0.084], [0.611, 10.018, 7.443], [8.524, 4.197, 1.842], [7.419, 6.482, 6.422], [5.988, 5.897, 1.49], [3.525, 0.894, 7.524], [0.008, 4.509, 4.337], [4.59, 8.198, 9.657], [9.816, 4.903, 7.434], [4.102, 1.777, 8.666], [1.509, 5.463, 8.603], [10.199, 4.989, 10.081], [3.646, 4.5, 10.116], [10.345, 7.507, 5.573], [0.583, 5.021, 0.618], [2.783, 8.95, 1.972], [2.427, 2.972, 3.632], [2.949, 4.764, 8.75], [5.859, 4.373, 4.059], [5.752, 2.972, 1.192], [1.513, 6.687, 9.536], [2.287, 3.49, 2.072]], "H": [[4.178, 2.378, 6.066], [7.966, 0.395, 2.941], [4.836, 9.207, 9.295], [3.628, 9.26, 2.599], [4.125, 10.612, 7.485], [3.314, 3.96, 6.266], [5.11, 4.198, 4.835], [3.83, 5.353, 5.328], [5.346, 3.27, 7.706], [3.519, 2.88, 3.745], [8.995, 8.429, 8.463], [6.758, 9.475, 10.279], [8.114, 10.429, 8.502], [0.079, 7.177, 1.023], [3.639, 0.548, 0.74], [4.049, 0.787, 5.425], [7.495, 2.841, 5.595], [3.798, 6.287, 0.648], [6.907, 7.959, 4.479], [4.213, 1.094, 9.524], [3.601, 8.147, 6.702], [7.603, 8.354, 2.944], [8.359, 9.98, 6.545], [6.169, 0.477, 10.014], [8.202, 0.344, 5.093], [9.71, 8.923, 2.132], [2.945, 9.495, 4.819], [7.201, 0.104, 0.765], [6.279, 1.946, 8.405], [5.182, 6.431, 8.509], [3.102, 8.042, 1.455], [4.612, 8.29, 0.107], [2.845, 2.774, 1.457], [9.764, 10.556, 0.428], [3.224, 6.468, 3.503], [1.818, 1.453, 2.068], [7.944, 8.039, 0.904], [6.376, 7.701, 8.526], [6.338, 3.382, 3.987], [9.033, 9.09, 10.578], [6.927, 6.064, 7.307], [8.697, 1.608, 7.41], [6.999, 7.483, 6.297], [5.141, 2.059, 1.288]], "Si": [[1.388, 8.484, 3.124], [1.215, 8.538, 6.322], [1.901, 4.567, 4.385], [1.911, 1.793, 5.107], [7.734, 5.87, 2.045], [7.58, 2.611, 1.609], [2.798, 8.073, 9.102], [2.831, 3.004, 9.268], [0.22, 2.823, 8.143], [2.683, 5.891, 7.3], [10.077, 3.599, 2.738], [8.186, 4.03, 7.851], [9.309, 8.814, 4.607], [1.933, 0.348, 8.402], [0.167, 0.346, 3.097], [2.421, 10.315, 0.781], [6.611, 6.253, 10.468], [9.458, 6.691, 10.07], [5.55, 3.724, 10.07], [9.91, 3.773, 5.853], [0.382, 2.098, 0.416], [10.543, 0.447, 6.114], [0.288, 9.369, 9.209], [10.271, 6.295, 4.047], [7.342, 5.283, 4.96], [8.734, 4.064, 10.623], [9.305, 6.615, 6.872], [5.111, 4.559, 2.275]]}}, "run_times": ["melt and quenches on learned NEPs in LAMMPS, and an anneal on PET-MAD-S 1.6, 6 runs (129 to 130 atoms): 8,143 to 8,435 s each on 4 vCPUs (AMD EPYC).", "r²SCAN+rVV10 relaxation in VASP, 6 runs (129 to 130 atoms): 308 to 1,009 s each on 16 vCPUs (AMD EPYC, Intel Xeon).", "r²SCAN response to a field in VASP, with no result, 3 runs: 56 to 106 s each on 16 vCPUs (AMD EPYC, Intel Xeon).", "r²SCAN+rVV10 elastic constants in VASP, 6 runs (129 to 130 atoms): 1,035 to 1,290 s each on 16 vCPUs (AMD EPYC).", "HSE06 levels in VASP, 4 runs (129 to 130 atoms): 98 to 900 s each on 16 vCPUs (AMD EPYC).", "r²SCAN optical spectrum in VASP, 4 runs (129 to 130 atoms): 456 to 1,148 s each on 16 vCPUs (AMD EPYC, Intel Xeon).", "r²SCAN response to a field in VASP (129 atoms): 1,189 s on 16 vCPUs (AMD EPYC).", "r²SCAN+rVV10 force constants in VASP (129 atoms): 885 s on 16 vCPUs (AMD EPYC)."]}